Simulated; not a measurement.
{"formula": "NaCuRe2O8", "space_group": "C2/m", "property": "spin–orbit splittings at the band edges", "method": {"name": "r²SCAN with spin–orbit coupling", "program": "dft", "known_error": "In our tests on 11 semiconductors with no atom heavier than tellurium, r²SCAN's split-off energies were typically 5% under the measured ones (in Carrier and Wei, arXiv:cond-mat/0403409), while its gaps are usually too narrow, and its spin splittings have had only one test against measurement (Sakano et al., arXiv:1205.3005)."}, "notes": ["The bands, and so the gap, were made self-consistent with spin–orbit coupling, with no atom moved.", "The crystal has an inversion, which with time reversal keeps every level twofold, so no band's spins are split.", "Coordinates of k are in the reciprocal axes of the conventional cell.", "The remaining notes are on the crystal's structure and ground state.", "r²SCAN binds monovalent Cu in oxides too weakly against divalent Cu and the metal, by about 0.1 eV for each Cu atom in our test against measurement. So it makes Cu₂O unstable against CuO and Cu, though the real one is stable.", "r²SCAN puts Cu's and Ag's filled d levels too high, so such a compound's gap is typically 0.8 to 1.5 eV too narrow, and can close."], "structure": {"cell": {"a": 11.425, "b": 5.566, "c": 6.482, "beta": 117.79}, "sites": [["Na", "2a", 0, 0, 0], ["Cu", "2d", 0, 0.5, 0.5], ["Re", "4i", 0.1967, 0, 0.6682], ["O", "4i", 0.1638, 0, 0.3778], ["O", "4i", 0.3647, 0, 0.8425], ["O", "8j", 0.1219, 0.251, 0.7194]], "relaxed_in": "r²SCAN", "starting_structure": "a calculated one from the Alexandria database"}, "values": {"r²SCAN_gap_without_the_coupling_eV": 1.18, "r²SCAN_gap_with_the_coupling_eV": 1.15, "valence_top_at": "zone-boundary point k = (0.5, 0.5, −0.5)", "conduction_bottom_at": "zone-boundary point k = (0.5, 0.5, −0.5)", "valence_spin_splitting_meV": 0, "valence_spin_splitting_coefficient_α_eV_Å": 0, "conduction_spin_splitting_meV": 0, "conduction_spin_splitting_coefficient_α_eV_Å": 0}, "ground_state": {"method": "r²SCAN", "program": "dft", "energy_above_hull_meV_per_atom": 78, "magnetic_order": "none"}, "notes_on_the_results": {"notes": ["Without the coupling, neither edge is a threefold level that lies clear of the other bands, so no split-off energy is given."]}, "run_times": {"this_property": ["r²SCAN+SOC single point with band energies (12 atoms, 48 k-points, with a search for the band edges over many further k-points): 17 s on 16 vCPUs (Intel Xeon)."]}}